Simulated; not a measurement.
{"formula": "UCu2P2", "space_group": "P-3m1", "property": "orbital make-up of the electronic states", "method": {"name": "r²SCAN, with Löwdin's projections of the states", "program": "our DFT code", "known_error": "In our tests on 61 crystals, our DFT code and VASP agreed within 0.05 eV on a centre and 1 point on a share nine times in ten, but another choice of orbitals often changes a share by 10 to 60% of itself, and typically moves a centre by 0.1 eV, or by 0.3 for an early metal's d and 0.7 for a metal's p."}, "notes": ["Our DFT code projects the states on free atoms' orbitals, made orthogonal by Löwdin's method, and our own script averages over energy, so counts and shares are approximate.", "A shell's centre is the mean energy of the middle 80% of its filled states, over all its element's atoms, and its marks are the means around their 10% and 90% points. Its count includes its share of the bonds, so a formally empty shell has one too.", "Energies are from the Fermi level, and states are counted down to −12 eV, or −17 for U 6d and P 3p. A shell may have gaps between its marks, so its centre is a mean and needn't be a level. Weight in a distant band can pull a mark far out, and the centre too.", "In reality the 5f states of U are much changed by spin–orbit coupling and by correlation, which are left out, so their figures are only a rough guide.", "Densities of states are of both spins, and are converged to about 5%, except beside narrow peaks and in dips. Those at the Fermi level are averaged over about 0.1 eV, so beside a steep edge they take in its tail.", "The rest of the states lies in shells that aren't named, such as most elements' outer s, or in no orbital, as between the atoms. Most metals' empty p shells aren't projected on, so their neighbours' counts and shares take in part of that weight.", "The d shell of U is wide enough to take in part of the neighbours' states, so its weight in the filled states and at the Fermi level can be too high.", "The remaining notes are on the crystal's structure and ground state.", "A partly filled 5f shell has several states in r²SCAN, and a calculation can end in one that is up to 0.1 eV per atom above the lowest, with another gap and another ranking of the magnetic orders. In our tests, r²SCAN's volumes for metals with moments on uranium ran from 4% too small to 7% too large.", "DFT can miss strong correlation in the 5f bands of uranium, so the real states at the Fermi level may be quite different.", "r²SCAN can give a metal moments that are too large, or that the real one lacks, and can choose the wrong order."], "caution": "The crystal's structure or ground state is in some doubt; see the notes after the results.", "values": {"filled_shells": {"U 6d": {"electrons_per_atom": 2.8, "centre_eV": null, "lower_mark_eV": null, "upper_mark_eV": -0.9}, "U 5f": {"electrons_per_atom": 3.0, "centre_eV": -0.68, "lower_mark_eV": -2.7, "upper_mark_eV": -0.2}, "Cu 3d": {"electrons_per_atom": 9.7, "centre_eV": -3.25, "lower_mark_eV": -4.6, "upper_mark_eV": -1.8}, "P 3p": {"electrons_per_atom": 3.9, "centre_eV": -3.58, "lower_mark_eV": -5.7, "upper_mark_eV": -0.9}}, "states_at_the_fermi_level_per_eV_per_atom": 0.28, "mean_states_per_eV_per_atom_in_ranges_from_the_fermi_level": {"−1.5 to 0 eV": 0.82, "−0.3 to 0 eV": 0.41, "0 to 0.3 eV": 0.26, "0 to 1.5 eV": 0.68}, "shares_at_the_fermi_level_percent": {"U 5f": 65, "U 6d": 13, "P 3p": 11, "Cu 3d": 8, "the rest": 4}, "states_at_the_fermi_level_per_eV_per_atom_of_its_element": {"U 6d": 0.18, "U 5f": 0.91, "Cu 3d": 0.054, "P 3p": 0.076}}, "structure": {"cell": {"a": 3.893, "c": 6.428}, "sites": [["U", "1a", 0, 0, 0], ["Cu", "2d", "1/3", "2/3", 0.3714], ["P", "2d", "1/3", "2/3", 0.7396]], "relaxed_in": "r²SCAN", "starting_structure": "a calculated one from the Materials Project"}, "ground_state": {"method": "r²SCAN", "program": "our DFT code", "energy_above_hull_meV_per_atom": 0, "magnetic_order": "antiferromagnetic"}, "notes_on_the_results": {"notes": ["Part of U 6d lies far down, among the s bands, which pull its lower mark down to −10.5 eV, and can pull its centre too, which comes out at −3.88 eV, so neither is given as a value.", "Within 1.5 eV of the Fermi level the density of states, per eV and atom and averaged over about 0.1 eV, is highest (1.80) at +1.30 eV. Within 1.5 eV of the Fermi level it is lowest (0.20) at +0.80 eV.", "The remaining notes are on the crystal's structure and ground state.", "The ground state's moments on uranium are the spins alone, without the orbital moments that spin–orbit coupling brings. The real moments on uranium, and their order, may be quite different, and in many such metals they vanish."]}, "run_times": {"this_property": ["Our DFT code, r²SCAN single point with density of states (10 atoms, 363 k-points, 1,805-point k-mesh for the density of states, spin-polarised): 26 s on 16 vCPUs (AMD EPYC)."]}}